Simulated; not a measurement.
{"series": "A free film of a compound in the phase polar orthorhombic (Pca2₁) with (011) faces, 8 layers of cations thick, at -1.5% biaxial strain, bare", "what_changes": "the compound", "about": "These values are gathered from the members' own records, and the series may have further members that aren't given here. A pair of members is compared in the methods that have both. The methods disagree on it if two put it in opposite orders, each by more than any stated margin, and it's otherwise too close to tell if one is within that margin. Signs are counted likewise. A percentage is null where the mean size is within the margin. Agreement between methods doesn't show that they're right.", "quantities": [{"quantity": "the film's energy over the compound's usual crystal, in meV per cation", "methods_and_checks": ["Single points, in VASP unless another code is named, on r²SCAN+rVV10 structures that the learned potential PET-MAD searched, at 0 K with static nuclei. One-shot HSE06 is HSE06's energy and levels on r²SCAN+rVV10's orbitals, without self-consistency. r²SCAN+rVV10's bare surface energies, as means over Wulff shapes, against 17 measured on oxides, nearly all by calorimetry on powders: 28% off on average (our mark is 25%), and 7 are too large in size; the changes between them are 79% off (mark 50%), and 37 of 49 go the right way. This missed our marks. The measurements disagree too: monoclinic ZrO2 has 3.45 J/m² by its heat of solution (Radha et al., 2009), and 1.93 by that of adsorbing water (Drazin and Castro, 2015). r²SCAN+rVV10's shifts of the outer atoms, against 18 from diffraction on TiO2, Al2O3, MgO and ZnO: 64% off on average (our mark is 40%), and 12 are too large in size; 16 of 18 have the right sign. This missed our marks. A search with twice the effort, from another seed, found a lower form, by over 0.02 J/m², in 0 of 40 bare films that keep their phase. The largest gain was 0.00 J/m², or 0% of their mean surface energy. The records give the forms so found, but a film with no such start may have missed as much."], "members": [{"member": "HfO2", "note": "A film that we count as having left this phase is 0.59 J/m² lower in r²SCAN+rVV10. Its faces have over 11 μC/cm² of uncancelled charge. Any faces with which it leaves its phase are passed over, so its faces needn't be those that it has at other thicknesses.", "r²SCAN+rVV10": 721.8, "r²SCAN": 666.3, "PBEsol": 622.7, "LDA": 665.9, "one-shot HSE06": 625.8, "HSE06": 624.0}, {"member": "ZrO2", "note": "A film that we count as having left this phase is 0.57 J/m² lower in r²SCAN+rVV10. Its faces have over 11 μC/cm² of uncancelled charge. Any faces with which it leaves its phase are passed over, so its faces needn't be those that it has at other thicknesses.", "r²SCAN+rVV10": 653.8, "r²SCAN": 601.1, "PBEsol": 561.9, "LDA": 607.4, "one-shot HSE06": 569.0, "HSE06": 568.9}, {"member": "Hf0.5Zr0.5O2", "note": "A film that we count as having left this phase is 0.46 J/m² lower in r²SCAN+rVV10. Its faces have over 11 μC/cm² of uncancelled charge. Any faces with which it leaves its phase are passed over, so its faces needn't be those that it has at other thicknesses.", "r²SCAN+rVV10": 653.4, "r²SCAN": 600.5, "PBEsol": 554.1, "LDA": 590.8, "one-shot HSE06": 565.9, "HSE06": 564.9}], "agreement": {"margin": 3.0, "all methods": {"on_each_member's_sign": {"agree": 3, "disagree": 0}, "on_each_pair's_order": {"agree": 2, "disagree": 0, "too_close_to_tell": 1}}, "r²SCAN against r²SCAN+rVV10": {"on_each_member's_sign": {"agree": 3, "disagree": 0}, "on_each_pair's_order": {"agree": 2, "disagree": 0, "too_close_to_tell": 1}, "mean_difference": -53.7, "mean_absolute_difference_as_percent_of_the_mean_size": 7.9, "mean_absolute_difference_in_changes_between_members_as_percent_of_their_mean_size": 4.1}, "PBEsol against r²SCAN+rVV10": {"on_each_member's_sign": {"agree": 3, "disagree": 0}, "on_each_pair's_order": {"agree": 2, "disagree": 0, "too_close_to_tell": 1}, "mean_difference": -96.8, "mean_absolute_difference_as_percent_of_the_mean_size": 14.3, "mean_absolute_difference_in_changes_between_members_as_percent_of_their_mean_size": 10.8}, "LDA against r²SCAN+rVV10": {"on_each_member's_sign": {"agree": 3, "disagree": 0}, "on_each_pair's_order": {"agree": 2, "disagree": 0, "too_close_to_tell": 1}, "mean_difference": -55.0, "mean_absolute_difference_as_percent_of_the_mean_size": 8.1, "mean_absolute_difference_in_changes_between_members_as_percent_of_their_mean_size": 23.7}, "one-shot HSE06 against r²SCAN+rVV10": {"on_each_member's_sign": {"agree": 3, "disagree": 0}, "on_each_pair's_order": {"agree": 2, "disagree": 0, "too_close_to_tell": 1}, "mean_difference": -89.4, "mean_absolute_difference_as_percent_of_the_mean_size": 13.2, "mean_absolute_difference_in_changes_between_members_as_percent_of_their_mean_size": 16.4}, "HSE06 against r²SCAN+rVV10": {"on_each_member's_sign": {"agree": 3, "disagree": 0}, "on_each_pair's_order": {"agree": 2, "disagree": 0, "too_close_to_tell": 1}, "mean_difference": -90.4, "mean_absolute_difference_as_percent_of_the_mean_size": 13.4, "mean_absolute_difference_in_changes_between_members_as_percent_of_their_mean_size": 18.9}}}, {"quantity": "the film's gap, in eV", "methods_and_checks": ["Single points, in VASP unless another code is named, on r²SCAN+rVV10 structures that the learned potential PET-MAD searched, at 0 K with static nuclei. One-shot HSE06 is HSE06's energy and levels on r²SCAN+rVV10's orbitals, without self-consistency. The crystals' ionisation energies in HSE06, one-shot or self-consistent, against 9 from photoemission on oxides and GaN: 7% off on average (our mark is 10%), and 3 are too large in size; the changes between them are 71% off (mark 50%), and 24 of 27 go the right way. This missed our marks. A search with twice the effort, from another seed, found a lower form, by over 0.02 J/m², in 0 of 40 bare films that keep their phase. The largest gain was 0.00 J/m², or 0% of their mean surface energy. The records give the forms so found, but a film with no such start may have missed as much. One-shot gaps are wider than self-consistent ones by 10% in TiO2, 32% in CeO2, and within 5% of them in our other compounds that had both."], "members": [{"member": "HfO2", "note": "A film that we count as having left this phase is 0.59 J/m² lower in r²SCAN+rVV10. Its faces have over 11 μC/cm² of uncancelled charge. Any faces with which it leaves its phase are passed over, so its faces needn't be those that it has at other thicknesses.", "r²SCAN+rVV10": 2.52, "one-shot HSE06": 3.49, "HSE06": 3.25}, {"member": "ZrO2", "note": "A film that we count as having left this phase is 0.57 J/m² lower in r²SCAN+rVV10. Its faces have over 11 μC/cm² of uncancelled charge. Any faces with which it leaves its phase are passed over, so its faces needn't be those that it has at other thicknesses.", "r²SCAN+rVV10": 2.71, "one-shot HSE06": 3.91, "HSE06": 3.62}, {"member": "Hf0.5Zr0.5O2", "note": "A film that we count as having left this phase is 0.46 J/m² lower in r²SCAN+rVV10. Its faces have over 11 μC/cm² of uncancelled charge. Any faces with which it leaves its phase are passed over, so its faces needn't be those that it has at other thicknesses.", "r²SCAN+rVV10": 2.7, "one-shot HSE06": 3.8, "HSE06": 3.54}], "agreement": {"margin": 0.05, "all methods": {"on_each_member's_sign": {"agree": 3, "disagree": 0}, "on_each_pair's_order": {"agree": 2, "disagree": 0, "too_close_to_tell": 1}}, "one-shot HSE06 against r²SCAN+rVV10": {"on_each_member's_sign": {"agree": 3, "disagree": 0}, "on_each_pair's_order": {"agree": 2, "disagree": 0, "too_close_to_tell": 1}, "mean_difference": 1.09, "mean_absolute_difference_as_percent_of_the_mean_size": 41.2, "mean_absolute_difference_in_changes_between_members_as_percent_of_their_mean_size": 121.1}, "HSE06 against r²SCAN+rVV10": {"on_each_member's_sign": {"agree": 3, "disagree": 0}, "on_each_pair's_order": {"agree": 2, "disagree": 0, "too_close_to_tell": 1}, "mean_difference": 0.827, "mean_absolute_difference_as_percent_of_the_mean_size": 31.3, "mean_absolute_difference_in_changes_between_members_as_percent_of_their_mean_size": 94.7}}}, {"quantity": "the vacuum's level beside the polarisation's negative face, over that beside its positive one, in eV", "methods_and_checks": ["Single points, in VASP unless another code is named, on r²SCAN+rVV10 structures that the learned potential PET-MAD searched, at 0 K with static nuclei. One-shot HSE06 is HSE06's energy and levels on r²SCAN+rVV10's orbitals, without self-consistency. It hasn't been checked against measurements. A search with twice the effort, from another seed, found a lower form, by over 0.02 J/m², in 0 of 40 bare films that keep their phase. The largest gain was 0.00 J/m², or 0% of their mean surface energy. The records give the forms so found, but a film with no such start may have missed as much."], "members": [{"member": "HfO2", "note": "A film that we count as having left this phase is 0.59 J/m² lower in r²SCAN+rVV10. Its faces have over 11 μC/cm² of uncancelled charge. Any faces with which it leaves its phase are passed over, so its faces needn't be those that it has at other thicknesses.", "r²SCAN+rVV10": 2.22, "r²SCAN": 2.22, "PBEsol": 2.0, "LDA": 1.98}, {"member": "ZrO2", "note": "A film that we count as having left this phase is 0.57 J/m² lower in r²SCAN+rVV10. Its faces have over 11 μC/cm² of uncancelled charge. Any faces with which it leaves its phase are passed over, so its faces needn't be those that it has at other thicknesses.", "r²SCAN+rVV10": 1.77, "r²SCAN": 1.77, "PBEsol": 1.6, "LDA": 1.61}, {"member": "Hf0.5Zr0.5O2", "note": "A film that we count as having left this phase is 0.46 J/m² lower in r²SCAN+rVV10. Its faces have over 11 μC/cm² of uncancelled charge. Any faces with which it leaves its phase are passed over, so its faces needn't be those that it has at other thicknesses.", "r²SCAN+rVV10": 2.03, "r²SCAN": 2.04, "PBEsol": 1.86, "LDA": 1.85}], "agreement": {"margin": 0.05, "all methods": {"on_each_member's_sign": {"agree": 3, "disagree": 0}, "on_each_pair's_order": {"agree": 3, "disagree": 0}}, "r²SCAN against r²SCAN+rVV10": {"on_each_member's_sign": {"agree": 3, "disagree": 0}, "on_each_pair's_order": {"agree": 3, "disagree": 0}, "mean_difference": 0.00333, "mean_absolute_difference_as_percent_of_the_mean_size": 0.2, "mean_absolute_difference_in_changes_between_members_as_percent_of_their_mean_size": 2.2}, "PBEsol against r²SCAN+rVV10": {"on_each_member's_sign": {"agree": 3, "disagree": 0}, "on_each_pair's_order": {"agree": 3, "disagree": 0}, "mean_difference": -0.187, "mean_absolute_difference_as_percent_of_the_mean_size": 9.3, "mean_absolute_difference_in_changes_between_members_as_percent_of_their_mean_size": 11.1}, "LDA against r²SCAN+rVV10": {"on_each_member's_sign": {"agree": 3, "disagree": 0}, "on_each_pair's_order": {"agree": 3, "disagree": 0}, "mean_difference": -0.193, "mean_absolute_difference_as_percent_of_the_mean_size": 9.6, "mean_absolute_difference_in_changes_between_members_as_percent_of_their_mean_size": 17.8}}}, {"quantity": "the polar shift in the film's middle, as a percentage of the crystal's", "methods_and_checks": ["Single points, in VASP unless another code is named, on r²SCAN+rVV10 structures that the learned potential PET-MAD searched, at 0 K with static nuclei. One-shot HSE06 is HSE06's energy and levels on r²SCAN+rVV10's orbitals, without self-consistency. It hasn't been checked against measurements. A search with twice the effort, from another seed, found a lower form, by over 0.02 J/m², in 0 of 40 bare films that keep their phase. The largest gain was 0.00 J/m², or 0% of their mean surface energy. The records give the forms so found, but a film with no such start may have missed as much."], "members": [{"member": "HfO2", "note": "A film that we count as having left this phase is 0.59 J/m² lower in r²SCAN+rVV10. Its faces have over 11 μC/cm² of uncancelled charge. Any faces with which it leaves its phase are passed over, so its faces needn't be those that it has at other thicknesses.", "r²SCAN+rVV10": 67.0}, {"member": "ZrO2", "note": "A film that we count as having left this phase is 0.57 J/m² lower in r²SCAN+rVV10. Its faces have over 11 μC/cm² of uncancelled charge. Any faces with which it leaves its phase are passed over, so its faces needn't be those that it has at other thicknesses.", "r²SCAN+rVV10": 64.0}, {"member": "Hf0.5Zr0.5O2", "note": "A film that we count as having left this phase is 0.46 J/m² lower in r²SCAN+rVV10. Its faces have over 11 μC/cm² of uncancelled charge. Any faces with which it leaves its phase are passed over, so its faces needn't be those that it has at other thicknesses.", "r²SCAN+rVV10": 38.0}]}]}